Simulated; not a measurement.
{"formula": "VCo6Si", "space_group": "P4/mmm", "property": "Bader charges", "method": {"name": "r²SCAN, with Bader's analysis of the density", "program": "our DFT code", "known_error": "In our tests on over 100 crystals, our DFT code's and VASP's mean charges of an element differed by 0.01 e in the median, and by about 0.3 e at most, in perchlorates, where our DFT code's match a calculation with all the electrons."}, "notes": ["A Bader charge is not an oxidation state: in a salt it's usually smaller, and in an alloy it also counts how the atoms share the space.", "Our own script averages the atoms' charges, and gives any maximum of the density on a bond between two like atoms of a non-metal or metalloid to those atoms.", "Electrons between the atoms, as in an electride, count as an atom's unless the density has a maximum there.", "The remaining notes are on the crystal's structure and ground state.", "r²SCAN puts the magnetic metals Cr, Fe and Co too low in energy beside many of their compounds, so one that has been made can seem unstable, most of all where that element is among its competing phases.", "r²SCAN can give a metal moments that are too large, or that the real one lacks, and can choose the wrong order."], "structure": {"cell": {"a": 4.942, "c": 3.557}, "sites": [["V", "1a", 0, 0, 0], ["Co", "2f", 0, 0.5, 0], ["Co", "4k", 0.2517, 0.2517, 0.5], ["Si", "1c", 0.5, 0.5, 0]], "relaxed_in": "r²SCAN", "starting_structure": "a calculated one from the Alexandria database"}, "values": {"mean_charges_e": {"V": 1.05, "Co": -0.2, "Si": 0.15}, "mean_basin_volumes_Å3": {"V": 9.1, "Co": 11.0, "Si": 11.6}}, "ground_state": {"method": "r²SCAN", "program": "our DFT code", "energy_above_hull_meV_per_atom": 148, "magnetic_order": "ferrimagnetic"}, "run_times": {"this_property": ["Our DFT code, r²SCAN single point with Bader charges (8 atoms, 980 k-points, spin-polarised): 2.1 min on 4 vCPUs (AMD EPYC)."]}}